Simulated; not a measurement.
{"formula": "K2La2SnS6", "space_group": "C2/m", "property": "relaxed structure and formation energy", "method": {"name": "r²SCAN+rVV10", "program": "dft"}, "notes": ["A learned potential took the relaxation's first steps, and DFT finished it. No distortion of lower symmetry was looked for, except any that an order of spins or orbitals brings, so the crystal may be unstable against one.", "The values with spin–orbit coupling rest on a further run, with no atom moved. All the others leave it out.", "The hull is built from a list of measured and predicted phases of these elements, in the same method. Most of those were relaxed by a learned potential and then loosely by DFT, which in a few left the potential's cell as it was.", "A label such as S1 counts that element's sites, in the structure's order.", "Our list of phases has no other structure of this formula, so none was compared.", "The gap in r²SCAN+rVV10 is typically 20 to 30% too narrow, by our tests."], "values": {"formation_energy_eV_per_atom": -1.67, "energy_above_hull_meV_per_atom": 96, "cohesive_energy_eV_per_atom": 4.6, "band_gap_eV": 1.8, "gap_is_direct": false, "least_direct_gap_eV": 1.96, "density_g_per_cm3": 3.44, "volume_Å3_per_atom": 29.31, "magnetic_order": "none", "formation_energy_with_spin_orbit_eV_per_atom": -1.669, "band_gap_with_spin_orbit_eV": 1.79, "least_direct_gap_with_spin_orbit_eV": 1.96, "dimensions_of_bonding": 3, "is_polar": false, "nearest_neighbours_Å": {"Sn–S": 2.57, "La–S": 2.87, "K–S": 3.18}, "neighbours": {"K": "6 S (2 at 3.18, 2 at 3.19 and 2 at 3.32 Å) [KS₆ octahedron, angles 71 to 104°]", "La": "6 S (2 at 2.87, 2 at 2.90 and 2 at 2.91 Å) [LaS₆ octahedron, angles 78 to 98°]", "Sn": "6 S (2 at 2.57 and 4 at 2.64 Å) [SnS₆ octahedron]", "S1": "1 Sn at 2.57 Å, 2 La at 2.91 Å and 2 K at 3.18 Å", "S2": "1 Sn at 2.64 Å, 2 La at 2.87 and 2.90 Å and 2 K at 3.19 and 3.32 Å"}, "lowest_mixture_of_other_formulas": [{"formula": "KLaS2", "space_group": "R-3m", "share_of_atoms": 0.364, "formation_energy_eV_per_atom": -2.205, "structure_is_from": "the Materials Project"}, {"formula": "La2SnS5", "space_group": "Pbam", "share_of_atoms": 0.364, "formation_energy_eV_per_atom": -1.824, "structure_is_from": "the Materials Project"}, {"formula": "K2SnS3", "space_group": "P-1", "share_of_atoms": 0.273, "formation_energy_eV_per_atom": -1.102, "structure_is_from": "the Materials Project"}], "energy_above_that_mixture_meV_per_atom": 96}, "structure": {"cell": {"a": 7.158, "b": 12.168, "c": 7.779, "beta": 107.86}, "sites": [["K", "4g", 0, 0.1713, 0], ["La", "4h", 0, 0.3334, 0.5], ["Sn", "2c", 0, 0, 0.5], ["S", "4i", 0.2268, 0, 0.3008], ["S", "8j", 0.2212, 0.1537, 0.7024]], "relaxed_in": "r²SCAN+rVV10", "before_relaxation": {"source": "a calculated one from the Alexandria database", "space_group": "C2/m", "cell": {"a": 7.21, "b": 12.288, "c": 7.911, "beta": 107.16}, "sites": [["K", "4g", 0, 0.1683, 0], ["La", "4h", 0, 0.3331, 0.5], ["Sn", "2c", 0, 0, 0.5], ["S", "4i", 0.231, 0, 0.3049], ["S", "8j", 0.2187, 0.1554, 0.6977]]}}, "notes_on_the_results": {"notes": ["Through its 6 S, La shares edges with 3 La and 3 Sn. Through its 6 S, Sn shares edges with 6 La. That count leaves out K.", "The formation energy is relative to bcc K, double hcp La, grey Sn and orthorhombic S₈.", "No moments survive from a start with parallel spins.", "The band gap is indirect, from the zone-boundary point k = (0.5, 0.5, −0.5) to a point near k = (0.33, 1, −0.24). The least direct gap lies at a point near k = (0.28, 0.94, −0.28). Here k is in the reciprocal axes of the conventional cell."], "on_the_method": {"known_error": "On compounds with a large volume per atom in our tests, it missed measured formation enthalpies by 0.06 eV per atom and volumes by 1.7% on average. Its competing phases and elements may have used any of our builds. Put on one zero, their energies agreed within 0.13 meV per atom in nine of ten, but about one magnetic run in fifty ended in another state."}}, "run_times": {"relaxation_and_ground_state": ["The learned potential PET-MAD, first guess at the structure, which DFT may not use (11 atoms): 14 s on 4 vCPUs (AMD EPYC).", "r²SCAN+rVV10 single point, 2 runs (11 atoms): 12 s (3×3×3 k-mesh) and 20 s (30 k-points, spin-polarised) on 4 vCPUs (Intel Xeon).", "r²SCAN+rVV10 single point (11 atoms, 135 k-points): 10 s on 16 vCPUs (Intel Xeon).", "r²SCAN+rVV10 relaxation (11 atoms, 30 k-points, 5 steps): 13 s on 16 vCPUs (Intel Xeon).", "r²SCAN+rVV10 single point with band energies (11 atoms, 30 k-points, bands at 78 k-points): 9 s on 16 vCPUs (Intel Xeon).", "r²SCAN+rVV10 single point with band energies, 2 runs (11 atoms, 30 k-points): 16 s (bands at 10 k-points) and 22 s (bands at 24 k-points) on 4 vCPUs (Intel Xeon).", "r²SCAN+rVV10+SOC single point with band energies (11 atoms, 3×3×3 k-mesh, bands at 12 k-points): 17 s on 16 vCPUs (Intel Xeon).", "Together these used 19 vCPU-minutes."]}}